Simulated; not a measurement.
{"formula": "NiGeO3", "space_group": "R-3", "property": "lattice thermal conductivity", "of": {"temperature_K": 300}, "method": {"name": "the phonons' Boltzmann equation with three-phonon, four-phonon and isotope scattering but none by spins, and wave-like tunnelling between branches, on forces from r²SCAN+U", "program": "The DFT code, phono3py 4.13 and FourPhonon 1.3, with our own scripts for the force constants", "known_error": "In our test of r²SCAN near 300 K on 44 crystals that are bonded in three dimensions, it lay typically 13% above single crystals' measured values and 50% above polycrystals', and one in ten was off by a factor of 2. None of those was a metal or a magnet, or held hydrogen."}, "notes": ["The crystal is taken as perfectly ordered, and any mixing of its elements on one kind of site, as in a solid solution, would usually lower the conductivity, and greatly if their masses differ widely.", "The conductivity is a mean over directions, for the perfect lattice as it is at 0 K, whether or not that survives to this temperature.", "The force constants were fitted to the forces in 70 randomly displaced supercells, with Born charges found by perturbation theory with PBEsol+U, on the crystal as relaxed in that, with a U of 6.2 eV on Ni.", "The forces are those of the antiferromagnetic state that was calculated, at 0 K. Heat that the spins carry is left out, and so is their scattering of phonons. That scattering would lower the lattice's part, above all where the spins are disordered. In our test at 300 K, MnF₂, MnO and MnTe, and NiO and Fe₂O₃ with a U, came out at 0.7 to 1.4 times their measured conductivities, but Cr₂O₃ at 3.4 times.", "The strongest bonds set the cubic forces' share, which says little of a loosely held atom.", "The carriers' medians are weighted by the heat that each mode carries, and that of the free path needn't be the product of the other two. These medians follow whichever modes still carry the heat, so more scattering can raise them.", "Branches are counted from the lowest at each wavevector.", "The phonons' mesh has 1,089 wavevectors, and a listed mode's share of the heat is that of all its equivalent wavevectors together. The modes nearest Γ also stand for the longer waves that the mesh misses, so their shares, and those of the lowest frequencies, depend on the mesh.", "Tunnelling between branches is in the conductivity, and is left out of the shares of the heat and of the medians.", "The grains' walls are taken to scatter every phonon. The values by axis within one grain have the bulk crystal's tunnelling.", "The heat capacity and the diffusivity too are the vibrations' alone.", "Wavevectors q are in the reciprocal axes of the conventional cell.", "The remaining notes are on the crystal's structure and ground state.", "In our tests on oxides of divalent Mn or Ni, the gap in r²SCAN with a U was mostly too narrow, by up to 1.8 eV.", "r²SCAN+U can choose the wrong magnetic order, or give one to a crystal that really has none."], "values": {"conductivity_W_per_m_K": 18, "conductivity_by_axis_W_per_m_K": {"a": 19, "b": 19, "c": 17}, "isotopically_pure_conductivity_W_per_m_K": 19, "conductivity_in_100_nm_grains_W_per_m_K": 9.8, "conductivity_by_axis_within_one_100_nm_grain_W_per_m_K": {"a": 10, "b": 10, "c": 8.7}, "frequency_below_which_heat_is_carried_in_100_nm_grains_cm-1": {"50%": 120, "90%": 251}, "percent_of_heat_by_the_lowest_three_branches_in_100_nm_grains": 74, "lattice_thermal_diffusivity_mm2_per_s": 5.8, "isochoric_heat_capacity_MJ_per_m3_K": 3.12, "heat_carriers": {"median_free_path_nm": 77, "median_speed_km_per_s": 4.0, "median_lifetime_ps": 15, "percent_of_heat_capacity_that_carries_half_the_heat": 0.71}, "frequency_below_which_heat_is_carried_cm-1": {"50%": 87, "90%": 210}, "percent_of_heat_by_frequency_cm-1": {"0 to 50": 18, "50 to 100": 39, "100 to 150": 25, "150 to 200": 6, "200 to 250": 6, "250 to 300": 2, "over 300": 3}, "percent_of_heat_by_branch": {"1": 23, "2": 32, "3": 31, "4": 2, "5": 1, "6": 2, "7 to 30": 9}, "modes_that_carry_the_most_heat": [{"branch": 3, "at": "q = (1/11, 0, 0)", "equivalent_wavevectors": 6, "frequency_cm-1": 57, "speed_km_per_s": 7.9, "lifetime_ps": 66, "percent_of_heat": 8.9}, {"branch": 2, "at": "q = (1/11, 0, 1/3)", "equivalent_wavevectors": 6, "frequency_cm-1": 47, "speed_km_per_s": 4.3, "lifetime_ps": 100, "percent_of_heat": 4.1}, {"branch": 3, "at": "q = (0, 0, 1/3)", "equivalent_wavevectors": 2, "frequency_cm-1": 58, "speed_km_per_s": 7.1, "lifetime_ps": 77, "percent_of_heat": 3.7}, {"branch": 2, "at": "q = (1/11, 0, 0)", "equivalent_wavevectors": 6, "frequency_cm-1": 32, "speed_km_per_s": 4.5, "lifetime_ps": 77, "percent_of_heat": 3.4}, {"branch": 1, "at": "q = (0, 1/11, 1/3)", "equivalent_wavevectors": 6, "frequency_cm-1": 44, "speed_km_per_s": 4.3, "lifetime_ps": 73, "percent_of_heat": 2.9}, {"branch": 1, "at": "q = (1/11, 0, 0)", "equivalent_wavevectors": 6, "frequency_cm-1": 26, "speed_km_per_s": 3.7, "lifetime_ps": 89, "percent_of_heat": 2.6}, {"branch": 2, "at": "q = (0, 1/11, 1/3)", "equivalent_wavevectors": 6, "frequency_cm-1": 47, "speed_km_per_s": 4.3, "lifetime_ps": 63, "percent_of_heat": 2.5}, {"branch": 3, "at": "q = (1/11, 0, 1/3)", "equivalent_wavevectors": 6, "frequency_cm-1": 79, "speed_km_per_s": 7.2, "lifetime_ps": 20, "percent_of_heat": 2.2}], "heat_capacity_weighted_anharmonic_linewidth_percent_of_frequency": 1.2, "cubic_forces_at_classical_thermal_displacements_percent_of_harmonic": 13, "four_phonon_percent_of_heat_carrying_phonons_scattering": 3, "tunnelling_percent_of_conductivity": 2}, "structure": {"cell": {"a": 4.929, "c": 13.738}, "sites": [["Ni", "6c", 0, 0, 0.1448], ["Ge", "6c", 0, 0, 0.3469], ["O", "18f", 0.0185, 0.3736, 0.9231]], "relaxed_in": "r²SCAN+U (U = 2.4 eV on Ni)", "starting_structure": "a calculated one from the Alexandria database"}, "ground_state": {"method": "r²SCAN+U", "program": "dft", "energy_above_hull_meV_per_atom": 25, "magnetic_order": "antiferromagnetic"}, "notes_on_the_results": {"notes": ["The conductivity would be 3% higher without four-phonon scattering, and unchanged in the relaxation-time approximation.", "Our own correction for the longest sound waves, which phono3py's mesh samples poorly, gives 14% of the conductivity.", "Tunnelling isn't calculated again for the mean values without four-phonon scattering, with one isotope of each element and in grains, but is held at 0.30 W/(m K).", "By the fitted force constants, the lowest optical mode at Γ is 179 cm⁻¹, moving the atoms mostly along c, with 52% of its kinetic energy on Ni and 46% on Ge; and the lowest mode of the waves that double the cell, at q = (0, 0, 3/2), is 118 cm⁻¹, moving the atoms mostly perpendicular to c, with 66% of its kinetic energy on Ge and 25% on O.", "A separate calculation of its harmonic spectrum, by frozen waves, found no imaginary mode at its own wavevectors."]}, "run_times": {"this_property": ["Drawing of randomly displaced supercells: 3 s on 4 vCPUs (AMD EPYC).", "r²SCAN+U single point, 74 runs (spin-polarised): from 16 s (60 atoms, 6 k-points) to 1.7 min (100 atoms, 6 k-points) on 16 vCPUs, summing to 45 min.", "PBEsol+U single point (20 atoms, 50 k-points, spin-polarised): 10 s on 4 vCPUs (Intel Xeon).", "PBEsol+U single point (20 atoms, 242 k-points, spin-polarised): 9 s on 16 vCPUs (Intel Xeon 6975P-C).", "PBEsol+U relaxation (20 atoms, 50 k-points, spin-polarised, 6 steps): 16 s on 4 vCPUs (Intel Xeon 6975P-C).", "PBEsol+U single point with band energies, 2 runs (20 atoms, 242 k-points, spin-polarised): 17 s (bands at 18 k-points) and 20 s (bands at 69 k-points) on 4 vCPUs.", "PBEsol+U DFPT permittivity and Born charges with their ground state (20 atoms, 50 k-points, 72-point k-mesh for the field's response in a reduced basis, spin-polarised): 90 s on 16 vCPUs (AMD EPYC).", "phono3py and FourPhonon, phonon Boltzmann transport with three-phonon scattering and randomly sampled four-phonon processes, after a fit of force constants to given forces (10 atoms, 1,089 three-phonon q-points): 4.0 min on 16 vCPUs (Intel Xeon).", "Together these used 14 vCPU-hours."]}}